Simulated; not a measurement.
{"formula": "Ga2TaSbO8", "space_group": "Cmmm", "property": "Seebeck coefficient against doping and temperature", "of": {"carriers": "holes"}, "method": {"name": "Boltzmann equation at a constant relaxation time, on HSE06's bands with spin–orbit coupling, as our own script fitted them to its levels and r²SCAN's", "program": "The DFT code and BoltzTraP2 26.3.1", "known_error": "In our only tests with gaps over 1 eV in r²SCAN, on three oxides and TiCoSb, whose gaps reach 2.2 eV, it fell short of all 14 measured coefficients, typically by a third."}, "notes": ["BoltzTraP2 interpolated the bands from 194 k-points that symmetry leaves distinct, and misses further points near the edges by about 1 meV.", "Each mass is that of one parabolic band with as many holes and the same conductivity or Seebeck coefficient.", "The values without an axis are for grains of all orientations side by side.", "While one sign of carrier conducts, the coefficient depends on how the relaxation time changes with energy, and not on its length. The second set of values has scattering in proportion to the density of states, which in doped crystals missed measurements by more, nearly always falling short, and sometimes had the wrong sign.", "Doping only moves the Fermi level in the static crystal's bands, which is crude at 10²¹ per cm³. Phonon drag and polarons are left out, and whether the crystal can be so doped or so heated isn't calculated.", "The remaining notes are on the crystal's structure and ground state.", "The gap in r²SCAN is typically 20 to 30% too narrow, by our tests."], "caution": "Some of these results are doubtful; see the notes after them.", "values": {"net_doping_per_cm3": [1e+18, 1e+19, 1e+20, 1e+21], "seebeck_coefficient_microvolt_per_K": {"300 K": [552, 355, 171, 51], "600 K": [647, 449, 256, 105], "900 K": [712, 514, 320, 154]}, "seebeck_coefficient_with_scattering_by_density_of_states_microvolt_per_K": {"300 K": [498, 303, 127, 19], "600 K": [588, 390, 199, 46], "900 K": [640, 442, 247, 76]}, "seebeck_coefficient_by_axis_microvolt_per_K": {"a": {"300 K": [553, 357, 174, 53], "600 K": [653, 456, 263, 115], "900 K": [728, 530, 336, 177]}, "b": {"300 K": [550, 353, 167, 46], "600 K": [640, 442, 248, 91], "900 K": [697, 498, 303, 132]}, "c": {"300 K": [553, 356, 171, 54], "600 K": [647, 450, 257, 104], "900 K": [707, 509, 314, 142]}}, "conductivity_over_relaxation_time_1e18_per_ohm_m_s": {"300 K": [0.017, 0.17, 1.7, 14], "600 K": [0.016, 0.16, 1.6, 14], "900 K": [0.015, 0.15, 1.5, 13]}, "conductivity_over_relaxation_time_by_axis_1e18_per_ohm_m_s": {"a": {"300 K": [0.019, 0.19, 1.8, 17], "600 K": [0.018, 0.18, 1.8, 16], "900 K": [0.017, 0.17, 1.7, 16]}, "b": {"300 K": [0.017, 0.17, 1.6, 13], "600 K": [0.015, 0.15, 1.5, 12], "900 K": [0.013, 0.13, 1.3, 11]}, "c": {"300 K": [0.016, 0.16, 1.6, 14], "600 K": [0.015, 0.15, 1.5, 13], "900 K": [0.014, 0.14, 1.4, 12]}}, "fermi_level_below_the_valence_band_top_eV": {"300 K": [-0.1, -0.04, 0.03, 0.21], "600 K": [-0.26, -0.14, -0.01, 0.19], "900 K": [-0.44, -0.26, -0.08, 0.16]}, "conductivity_mass_in_electron_masses": {"300 K": [1.6, 1.6, 1.7, 1.9], "600 K": [1.8, 1.8, 1.8, 2.0], "900 K": [1.9, 1.9, 1.9, 2.1]}, "seebeck_mass_in_electron_masses": {"300 K": [1.6, 1.6, 1.6, 1.7], "600 K": [1.6, 1.6, 1.7, 1.9], "900 K": [1.8, 1.8, 1.8, 2.1]}, "highest_power_factor_over_relaxation_time_1e10_W_per_m_K2_s": {"300 K": 5.1, "600 K": 15, "900 K": 31}, "doping_at_that_power_factor_per_cm3": {"300 K": 2e+20, "600 K": 1e+21, "900 K": 1e+21}, "seebeck_coefficient_at_that_power_factor_microvolt_per_K": {"300 K": 136, "600 K": 105, "900 K": 154}, "gap_of_these_bands_eV": 3.5}, "structure": {"cell": {"a": 6.42, "b": 6.611, "c": 6.118}, "sites": [["Ga", "4k", 0, 0, 0.2489], ["Ta", "2b", 0.5, 0, 0], ["Sb", "2c", 0.5, 0, 0.5], ["O", "4g", 0.1947, 0, 0], ["O", "4h", 0.195, 0, 0.5], ["O", "8n", 0, 0.3047, 0.2494]], "relaxed_in": "r²SCAN", "starting_structure": "a calculated one from the Alexandria database"}, "ground_state": {"method": "r²SCAN", "program": "dft", "energy_above_hull_meV_per_atom": 43, "magnetic_order": "none"}, "notes_on_the_results": {"notes": ["The bands are r²SCAN's, corrected by a fit to HSE06's own levels at 46 k-points. Near the edges the fit misses a point that is left out of it by about 3 meV, on average.", "The bands have a gap of 3.50 eV, against a gap of 2.35 eV in r²SCAN with spin–orbit coupling.", "Within 0.3 eV of their top, the valence bands have maxima at Γ (one valley).", "The highest power factor is sought among the dopings of 10¹⁷ to 10²¹ per cm³ that give the coefficient the carriers' own sign, and leave the Fermi level within 0.5 eV of the gap. At 600 and 900 K it is still rising at one of those limits."]}, "run_times": {"this_property": ["r²SCAN+SOC single point with band energies, 5 runs (12 atoms, 72 k-points): from 5 s (bands at 12 k-points) to 12 s (bands at 111 k-points) on 16 vCPUs (AMD EPYC), summing to 37 s.", "r²SCAN+SOC single point with band energies (12 atoms, 72 k-points, bands at 6 k-points): 17 s on 4 vCPUs (Intel Xeon).", "Gaussian-process model of a hybrid's correction to the bands, 3 runs: 2 s each on 4 vCPUs (AMD EPYC), summing to 6 s.", "HSE06+SOC single point with band energies, 2 runs (12 atoms, 32 k-points, light settings): 65 s (bands at 15 k-points) and 94 s (bands at 19 k-points) on 16 vCPUs (Intel Xeon).", "BoltzTraP2, band interpolation and Boltzmann transport (12 atoms, 7 bands, 194 irreducible k-points): 7 s on 4 vCPUs (AMD EPYC).", "BoltzTraP2, band interpolation and search for valleys (12 atoms, 7 bands, 194 irreducible k-points): 3 s on 4 vCPUs (AMD EPYC).", "Together these used 54 vCPU-minutes."]}}